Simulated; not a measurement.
{"property": "capture of carriers at a defect's level", "host": "zinc-blende GaAs", "formula": "GaAs", "space_group": "F-43m", "defect": "C on a site of As next to Cu on a site of Ga", "symbol": "C_As–Cu_Ga", "level": "(-1/-2)", "series": ["Capture at the levels of C_As–Cu_Ga in zinc-blende GaAs", "Capture at the (-1/-2) level of C_As in zinc-blende GaAs, alone and with a neighbouring defect", "Capture at the (-1/-2) level of Cu_Ga in zinc-blende GaAs, alone and with a neighbouring defect"], "method": "Every value is calculated by DFT, and not measured, in our plane-wave PAW DFT code. Each is under its method's name: the screened hybrid HSE06; DD-r²SCAN, which is r²SCAN with a share of 1/ε∞ = 0.086 of unscreened exact exchange; the middle-range hybrid HISS; or plain r²SCAN, whose gap is too narrow. The cell has 216 sites, on r²SCAN's lattice, with one mean-value k-point and smooth cutoffs centred on 390 eV (HSE06 and HISS) and 450 eV (DD-r²SCAN and r²SCAN). The defect's runs and the band edges take large frozen cores for As. Each charge's start came from a search of many sites, shapes and spins in r²SCAN and HSE06, on an earlier build. HSE06 relaxed those starts. To find two states that a downhill path joins, one charge's structure is then given the other charge and relaxed. Each method relaxed both states at those spins, and followed each along the line through the minima, with closed shells kept unpolarised. Lower electronic states were searched for at both minima's structures, and not at the other points. The points take a looser SCF tolerance than the default, which moved a test's energy by under 0.2 meV. Where the carrier leaves its orbital on the defect, the difference of the two curves is extended as a straight line. Levels have Kumagai and Oba's correction (Phys. Rev. B 89, 195205), and count from that method's own band edges. The ions beyond the cell are added, as a second vibration that a point charge displaces, to the relaxation energies, Huang–Rhys factors, light, barriers and cross-sections. Cross-sections follow Alkauskas, Yan and Van de Walle (Phys. Rev. B 90, 075202), on each method's anharmonic curves. All take HSE06's electron–phonon coupling with the bands within 26 meV of the edge, uncorrected for the cell's charge, and a point charge's Sommerfeld factor at HSE06's harmonic mean mass. That analysis is by our own code. There is no spin–orbit coupling, dispersion term, vibrational entropy or narrowing of the gap by vibrations.", "lab_check": {"result": "This kind missed most of the marks that were set before it was compared with measurements. Only its levels passed. The figures are HSE06's, mostly for Si, Ge and GaN, and no gate oxide or silicon nitride was checked.", "levels": "Passed in HSE06 and DD-r²SCAN, and missed in the other two. 55 of 57 were found, and missed by 0.13 eV on average (10% of the gap), and by up to 0.67. DD-r²SCAN's missed by 0.13, HISS's by 0.18 and r²SCAN's by 0.28. Differences within a host missed by 0.14 eV, which is 90% of their mean size, though those over 0.2 eV had the right sign in 93% of pairs. The only three in oxides (Ga₂O₃ and ZnO) were all about 0.4 eV too shallow (34 to 71% of their depth). HSE06's gaps of GaN and AlN are 8% too narrow, and the other hybrids' 5 to 16% too wide. Oxides' gaps may be further off.", "relaxation_energies": "Missed. 20 were too large by 0.17 eV on average (53% of the measured mean), as an offset and not a factor, and the other hybrids' were larger still. In GaN about 0.07 eV of that comes from how the measured ones are defined. Changes within a host were good to 28%, and those over 0.1 eV had the right sign in 96% of pairs. Ten phonon energies were 37% too low, largely as they leave out the ions beyond the cell.", "light": "Missed. All 16 energies were too low, by 0.45 eV on average (17%; DD-r²SCAN's missed by 12% and HISS's by 11%) and by up to 1.3 in ZnO, though changes over 0.2 eV within a host all had the right sign. Ten widths in GaN were within 11% on average, but their order was unreliable.", "cross_sections": "Missed badly. 30 of 44 got a value. The 16 that release under three times their relaxation energy were off by a median factor of 10, and by up to 10⁵. The other 14 were off by a median factor of about 6,000, and by up to 10¹⁰ or more, nearly all too low, as were all 7 at attractive centres.", "barriers": "Missed. The cross-sections' own had a value for only 11, which missed by 0.02 eV on average, or as much as their size. Of the 16 classical barriers on the curves, 8 were under 0.1 eV, and the rest were 0.12 to 2.3 eV. So a high barrier or a small cross-section here doesn't show that the real capture is slow."}, "known_error": "A random sample, of 69 levels of 25 defects, was repeated in HSE06 in a cell about twice as large, at one k-point. In gaps over 2 eV the levels moved by 0.3% of the gap on average, the relaxation energies by 1.5% of their mean and the barriers by 5% of theirs. In narrower gaps those were 1.3%, 7% and 27%, the last mostly in a few cases. Cross-sections typically moved under twofold, but at worst by over 10⁵ (in Ge). By the later, fuller set of those repeats, about one in nine distances between the minima, and one in seven Huang–Rhys factors, moved by 10% or more. Searching 26 crossings in all coordinates changed their barriers by about 20% of their mean, and lowered 5 by over 0.1 eV. In a small cell, VASP's HSE06 repeated 172 sums of the two relaxation energies to 0.3% of their mean in the wider gaps, and to 0.5% in the narrower. In one more it ended in another electronic state, and was 55% higher. A barrier that rests on an extended curve is rough. Searching 61 defects again, with three times the random moves, found a lower state at 7 of their 183 stable charges (4%).", "definitions": "Q is the mass-weighted distance along the straight line from the higher charge's minimum (x = 0) to the lower's (x = 1). A charge's relaxation energy is its energy at the other's structure above its own minimum. Its phonon energy is from the cell's curvature along Q about that minimum, and its Huang–Rhys factor counts the phonons in its relaxation. A barrier on the curves is the least classical energy at which the two states meet, with the carrier at its band's edge. Tunnelling or a crossing off the line can make a real activation energy far lower, and a repulsive centre's field adds to it. Marcus's is (released − λ)²/4λ, for the mean relaxation energy λ, where the two are within twofold. A capture is inverted if it releases more than the final charge's relaxation energy. Light's energies are vertical ones, between the level and that band's edge. They're given where they lie in the gap and both charges keep the carrier on the defect, and don't show that it glows. A width is at half height, for a Gaussian. It takes one vibration along the line for all those in the cell, and so is narrower than they would give wherever soft and stiff ones both take part. A cross-section is for direct capture by many phonons alone, into one final structure, and is the coefficient over √(3kT/m), with the density-of-states mass. It leaves out capture through excited or hydrogen-like states, other vibrations, Auger capture and light, so a real one can be far larger. The carrier is taken to be in its band, though many oxides trap holes by themselves. A host's atom between the sites, with an empty site beside it, has sometimes just swung aside by about 1 Å, with its bonds whole. A small v is a vacancy.", "notes_with_values_in_HSE06_unless_they_name_another_method": ["Some of these results are doubtful; see the notes after them."], "band_gap_eV": {"HSE06": 1.35, "DD-r²SCAN": 1.35, "HISS": 1.72, "r²SCAN": 0.96}, "level_above_valence_band_eV": {"HSE06": 0.4, "DD-r²SCAN": 0.47, "HISS": 0.57, "r²SCAN": 0.37}, "distance_between_the_minima_u½Å": {"HSE06": 2.85, "DD-r²SCAN": 2.43, "HISS": 7.47, "r²SCAN": 1.93}, "longest_move_of_an_atom_Å": {"HSE06": 0.24, "DD-r²SCAN": 0.19, "HISS": 0.8, "r²SCAN": 0.14}, "part_of_each_relaxation_energy_from_ions_beyond_the_cell_eV": 0.01, "states": [{"charge": -1, "net_spin_μB": 2, "structure_in_HSE06": "One C lies on a 4-fold site of As, with 3 Ga at 1.99 to 2.03 Å and 1 Cu at 2.01 Å. One Cu lies 0.56 Å from a 4-fold site of Ga, with 1 C at 2.01 Å and 3 As at 2.43 to 2.55 Å. Those two atoms are 2.01 Å apart.", "relaxation_energy_eV": {"HSE06": 0.12, "DD-r²SCAN": 0.11, "HISS": 0.24, "r²SCAN": 0.08}, "phonon_energy_meV": {"HSE06": 13, "DD-r²SCAN": 13, "HISS": 9, "r²SCAN": 13}, "Huang_Rhys_factor": {"HSE06": 8.6, "DD-r²SCAN": 7.6, "HISS": 27.0, "r²SCAN": 5.4}}, {"charge": -2, "net_spin_μB": 1, "structure_in_HSE06": "One C lies on a 4-fold site of As, with 3 Ga at 1.99 to 2.02 Å and 1 Cu at 2.00 Å. One Cu lies 0.56 Å from a 4-fold site of Ga, with 1 C at 2.00 Å and 3 As at 2.43 to 2.56 Å. Those two atoms are 2.00 Å apart.", "relaxation_energy_eV": {"HSE06": 0.09, "DD-r²SCAN": 0.08, "HISS": 0.04, "r²SCAN": 0.07}, "phonon_energy_meV": {"HSE06": 13, "DD-r²SCAN": 13, "HISS": 24, "r²SCAN": 13}, "Huang_Rhys_factor": {"HSE06": 6.5, "DD-r²SCAN": 5.8, "HISS": 1.6, "r²SCAN": 5.1}}], "electron_capture": {"reaction": "C_As–Cu_Ga(-1) + e⁻ → C_As–Cu_Ga(-2)", "centre": "repulsive", "energy_released_eV": {"HSE06": 0.95, "DD-r²SCAN": 0.88, "HISS": 1.15, "r²SCAN": 0.59}, "barrier_rests_on_an_extended_curve_in": "DD-r²SCAN, HISS and r²SCAN", "barrier_on_the_curves_eV": {"HSE06": "not found, as the level stops moving", "DD-r²SCAN": 2.22, "HISS": "over 1.6", "r²SCAN": 0.96}, "Marcus's_barrier_eV": {"HSE06": 1.67, "DD-r²SCAN": 1.59, "r²SCAN": 0.87}, "emitted_light_eV": {"HSE06": 0.86, "DD-r²SCAN": 0.8, "HISS": 1.11, "r²SCAN": 0.52}, "absorbed_light_that_frees_the_carrier_eV": {"HSE06": 1.07, "DD-r²SCAN": 0.99, "HISS": 1.4, "r²SCAN": 0.67}, "no_cross_section": "No usable electron–phonon coupling was obtained."}, "hole_capture": {"reaction": "C_As–Cu_Ga(-2) + h⁺ → C_As–Cu_Ga(-1)", "centre": "attractive", "energy_released_eV": {"HSE06": 0.4, "DD-r²SCAN": 0.47, "HISS": 0.57, "r²SCAN": 0.37}, "barrier_rests_on_an_extended_curve_in": "HSE06, DD-r²SCAN, HISS and r²SCAN", "barrier_on_the_curves_eV": {"HSE06": "0.2 to 0.4, by where the extension begins", "DD-r²SCAN": 0.54, "HISS": 0.81, "r²SCAN": 0.36}, "Marcus's_barrier_eV": {"HSE06": 0.2, "DD-r²SCAN": 0.36, "r²SCAN": 0.28}, "emitted_light_eV": {"HSE06": 0.28, "DD-r²SCAN": 0.36, "HISS": 0.32, "r²SCAN": 0.29}, "its_width_at_0_K_eV": {"HSE06": 0.08, "DD-r²SCAN": 0.08, "HISS": 0.08, "r²SCAN": 0.08}, "absorbed_light_that_frees_the_carrier_eV": {"HSE06": 0.49, "DD-r²SCAN": 0.55, "HISS": 0.61, "r²SCAN": 0.44}, "no_cross_section": "No usable electron–phonon coupling was obtained."}, "agreement_between_methods": {"the_level_lies": {"in the gap's lower half": "HSE06, DD-r²SCAN, HISS and r²SCAN"}, "the_lower_barrier_on_the_curves_is": {"the hole's": "DD-r²SCAN and r²SCAN"}, "the_electron's_capture_is": {"inverted": "HSE06, DD-r²SCAN, HISS and r²SCAN"}, "the_hole's_capture_is": {"inverted": "HSE06, DD-r²SCAN, HISS and r²SCAN"}, "range_of_λ_among_the_hybrids_as_percent_of_its_mean": 41}, "atoms_in_HSE06": {"orbital_that_takes_the_carrier": "By Löwdin's projections at x = 0.5 and one k-point, which can make like atoms differ, it has 18% on As2 (mostly p), 13% on C1 (mostly p) and 13% on Cu1 (mostly d), and 17% on the half of the atoms that is furthest from the defect.", "bonds_and_near_distances_that_change_most_Å_from_-1_to_-2": ["As1–Cu1 2.434 → 2.559", "As2–Cu1 2.551 → 2.431", "Ga3–C1 2.025 → 1.987", "As2–Ga4 2.471 → 2.433", "As3–Cu1 2.552 → 2.519", "Ga3–As4 2.545 → 2.521"], "columns": "atom | place at x = 0, in Å from the defect's middle | move to x = 1, in Å | moments at x = 0 and 1, in μB | Bader charges likewise", "nearest_atoms": ["C1 | -0.50 -0.61 0.61 | -0.05 0.07 0.02 | 0.19 0.09 | -1.36 -1.40", "Cu1 | 0.50 0.61 -0.61 | 0.17 -0.17 0.01 | 0.36 0.33 | 0.38 0.41", "Ga1 | 0.67 -1.75 1.75 | -0.02 0.06 -0.02 | 0.01 0.01 | 0.99 0.98", "Ga2 | -1.66 -1.72 -0.64 | -0.01 0.05 0.01 | 0.02 0.02 | 0.97 0.97", "Ga3 | -1.65 0.64 1.71 | -0.05 -0.01 0.03 | 0.02 0.00 | 0.97 1.00", "As1 | -0.40 2.21 -2.21 | -0.01 -0.06 0.03 | 0.06 0.01 | -0.74 -0.73", "As2 | 2.21 -0.47 -2.17 | 0.06 0.03 -0.04 | 0.23 0.07 | -0.65 -0.73", "As3 | 2.21 2.17 0.47 | 0.00 -0.04 0.01 | 0.23 0.15 | -0.66 -0.68", "As4 | -3.27 -0.52 3.30 | -0.03 0.00 0.02 | 0.04 0.00 | -0.81 -0.83", "Ga4 | 3.67 0.87 -3.65 | 0.04 -0.02 -0.04 | 0.02 0.00 | 0.80 0.80"]}, "curves_in_HSE06": {"columns": "x | Q in u½Å | the cell's energy in eV above its own minimum, of C_As–Cu_Ga(-1) | of C_As–Cu_Ga(-2). Brackets mark a point that the curve leaves out, as one charge's electrons are changing their state there or before it, and a dash one that wasn't obtained.", "points": ["-3.71 | -10.57 | 2.530 | (2.902)", "-2.67 | -7.59 | 1.376 | (1.658)", "-1.77 | -5.05 | 0.609 | (0.809)", "-0.98 | -2.79 | 0.179 | (0.314)", "0.00 | 0.00 | 0.000 | (0.078)", "0.25 | 0.71 | 0.009 | (0.066)", "0.50 | 1.42 | 0.034 | 0.034", "0.75 | 2.14 | 0.068 | 0.009", "1.00 | 2.85 | 0.106 | 0.000", "1.99 | 5.68 | (0.367) | 0.182", "2.78 | 7.91 | (0.813) | 0.612", "3.65 | 10.41 | (1.579) | 1.377", "4.69 | 13.35 | – | 2.514"]}, "host_crystal": {"primitive_cell_Å": ["2.8340 -2.8341 0.0000", "-2.8340 0.0000 -2.8340", "2.8340 2.8341 0.0000"], "supercell_matrix": [[3, 6, 3], [3, 0, 3], [3, 0, -3]], "nearest_image_Å": 17, "means_over_directions_in_r²SCAN": {"optical_permittivity": 11.67, "static_permittivity": 13.6, "mean_longitudinal_optical_phonon_meV": 36}, "masses_of_one_band_and_valley_in_HSE06": {"electron": {"density_of_states": 0.061, "harmonic_mean": 0.061}, "hole": {"density_of_states": 0.58, "harmonic_mean": 0.13}}}, "notes_on_the_results": {"notes_with_values_in_HSE06_unless_they_name_another_method": ["In the search for starts C_As–Cu_Ga(-1) had another spin within 0.1 eV, so its spin is undecided.", "In the search for starts this pair at -1 and -2 lay above its separated parts at every Fermi level, so there it isn't bound, and would last only while they can't move.", "In HSE06 the level stops moving along the line before it reaches the conduction band. An excited state, which an extended curve may follow, or other motions could still take it there, so this doesn't show that electrons are captured slowly.", "In HSE06, DD-r²SCAN and r²SCAN the carrier changes its orbital on the defect between the minima. The curves keep to one orbital, so barriers beyond that change are less sure.", "In HISS an atom ended over 0.25 Å from its start, so the values are for another structure than HSE06's.", "In HISS an atom moves by over 0.6 Å, so one straight vibration describes the change only roughly.", "In this host bonds that should be equal can come out slightly unequal. "]}, "run_times": ["HSE06 relaxation and search for lower electronic states in our DFT code, 3 runs (216 atoms): 58 to 83 s each on one H100.", "HSE06 in our DFT code: both charges' relaxations, the points of both curves, and the searches for lower electronic states (216 atoms): 629 s on one H100.", "HSE06 relaxation of the perfect supercell, and band edges in the primitive cell, in our DFT code (216 atoms): 14 s on one H200.", "HSE06 electron–phonon couplings with the band edges in our DFT code (216 atoms): 459 s on one H100.", "DD-r²SCAN in our DFT code: both charges' relaxations, the points of both curves, and the searches for lower electronic states (216 atoms): 698 s on one H100.", "DD-r²SCAN relaxation of the perfect supercell, and band edges in the primitive cell, in our DFT code (216 atoms): 23 s on one H100.", "HISS in our DFT code: both charges' relaxations, the points of both curves, and the searches for lower electronic states (216 atoms): 875 s on one H100.", "HISS relaxation of the perfect supercell, and band edges in the primitive cell, in our DFT code (216 atoms): 31 s on one H200.", "r²SCAN in our DFT code: both charges' relaxations, the points of both curves, and the searches for lower electronic states (216 atoms): 4,421 s on 32 vCPUs (AMD EPYC 9755).", "r²SCAN relaxation of the perfect supercell, and band edges in the primitive cell, in our DFT code (216 atoms): 41 s on 32 vCPUs (AMD EPYC)."]}